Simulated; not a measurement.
{"formula": "TaNi3S4", "space_group": "P-43m", "property": "Bader charges", "method": {"name": "r²SCAN, with Bader's analysis of the density", "program": "our DFT code", "known_error": "In our tests on over 100 crystals, our DFT code's and VASP's mean charges of an element differed by 0.01 e in the median, and by about 0.3 e at most, in perchlorates, where our DFT code's match a calculation with all the electrons."}, "notes": ["A Bader charge is not an oxidation state: in a salt it's usually smaller, and in an alloy it also counts how the atoms share the space.", "Our own script averages the atoms' charges, and gives any maximum of the density on a bond between two like atoms of a non-metal or metalloid to those atoms.", "Electrons between the atoms, as in an electride, count as an atom's unless the density has a maximum there.", "The values leave out spin–orbit coupling.", "The remaining notes are on the crystal's structure and ground state.", "Without a U, r²SCAN can turn an insulating sulfide or selenide with moments into a metal, as r²SCAN did GaV₄S₈ in our tests, though most such metals had no gap in HSE06 either.", "r²SCAN can give a metal moments that are too large, or that the real one lacks, and can choose the wrong order."], "values": {"mean_charges_e": {"Ni": 0.46, "Ta": 1.74, "S": -0.78}, "mean_basin_volumes_Å3": {"Ni": 13.4, "Ta": 12.7, "S": 25.0}}, "structure": {"cell": {"a": 5.349}, "sites": [["Ni", "3c", 0, 0.5, 0.5], ["Ta", "1b", 0.5, 0.5, 0.5], ["S", "4e", 0.2513, 0.2513, 0.2513]], "relaxed_in": "r²SCAN", "starting_structure": "a calculated one from the Alexandria database"}, "ground_state": {"method": "r²SCAN", "program": "our DFT code", "energy_above_hull_meV_per_atom": 104, "magnetic_order": "ferromagnetic"}, "run_times": {"this_property": ["Our DFT code, r²SCAN single point with Bader charges (8 atoms, 256 k-points, spin-polarised): 40 s on 4 vCPUs (Intel Xeon)."]}}